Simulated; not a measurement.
{"material": "LaGa₀.₅Sc₀.₅O₃/AgTa₀.₅Nb₀.₅O₃ on LaGa₀.₅Sc₀.₅O₃(001)", "family": "junctions of perovskite oxides", "design": {"substrate": "LaGa0.5Sc0.5O3", "face": "001", "first": "LaGa0.5Sc0.5O3", "second": "AgTa0.5Nb0.5O3"}, "junction": "LaGa₀.₅Sc₀.₅O₃/AgTa₀.₅Nb₀.₅O₃ on LaGa₀.₅Sc₀.₅O₃(001)", "structure": "perovskite", "substrate": "LaGa₀.₅Sc₀.₅O₃", "face": "(001)", "method": {"program": "dft", "version": "0.2.0 for most permittivities and relaxations of superlattices", "settings": "PAW at 520 eV. Each layer is relaxed in r²SCAN as a strained bulk crystal. Its band edges are those of a dielectric-dependent hybrid, which is PBE0 with its share of exact exchange set once to the inverse of the layer's electronic permittivity in r²SCAN. r²SCAN adds the shifts from a finer k-mesh and from spin–orbit coupling. The potentials at the atoms of an r²SCAN superlattice line up the two layers, whose middles are held while the interfaces relax, and the barriers are the mean of its two interfaces'."}, "check_against_measurements": {"summary": "The barrier for holes was compared with five measured junctions (Schafranek et al., 2011; Treske et al., 2015; Baniecki et al., 2017; Kim et al., 2019; Hoffmann et al., 2026), which are too few for a verdict. Two of the five are photoemission values that their authors think 0.3 and 0.4 eV too small, and two more junctions were left out since laboratories disagree. Its mean error was 0.58 eV in a value, more than the measured values' mean size of 0.34 eV, and 0.43 eV in a change between two junctions, which beats predicting no change (0.73 eV) only through one of the five. Two barriers calculated as 1.1 eV were measured as 0.16 and 0.30 eV, and one calculated as −0.54 eV as 0.15 eV. HSE06, which hadn't been chosen beforehand, did better on the same five, with 0.37 eV in a value and 0.16 eV in a change. The barrier for electrons did worse than predicting no change, with a mean error of 1.2 eV on six junctions, whose values were derived from valence offsets and gaps, or from tunnelling fits that their authors call underestimates (Kim et al., 2017 and 2019; Cho et al., 2021). Alloys and the gaps are unchecked.", "properties": {"barrier for holes": {"bar": "missed, with too few cases, an error in a change of 0.43 eV, against a bar of 0.35 and 0.73 for predicting no change, and an error in a value of 0.58 eV, against a bar of 0.17", "least_change_taken_as_resolved": "0.75 eV"}}, "failed": {"barrier for electrons": "an error in a change of 0.83 eV, against a bar of 0.13 and 0.27 for predicting no change"}}, "warnings": "An alloy is one small ordered cell, the interfaces are undoped, and the atoms don't vibrate. Whether a layer could be grown, or would relax its strain, separate or take another structure, is untested. Each bulk layer keeps a centre of inversion, so a ferroelectric is calculated unpolarised. The superlattice's free planes can polarise. In five junctions with a titanate, barring their moves in the plane changed the r²SCAN line-up by up to 0.05 eV. Relaxed in the DFT code's r²SCAN, eleven alloys' lattice constants lay from 0.1% below to 0.8% above the interpolated ones, so an alloy's strains can be out by that much. Two B cations in equal amounts are in rock-salt order, whose gap may be far from a random alloy's. The layers share an AO plane at one interface and a BO₂ plane at the other, and the barriers are the mean of the two. Those planes leave no charge even where the cations' valences differ, so any electron gas is left out.", "definitions": "The barrier for electrons is the second layer's conduction edge less the first's, and that for holes is the first's valence edge less the second's. Of the four methods, the last is the result, and the only one that the check against measurements speaks of. The substrate only sets the lattice in the plane. Strain is positive under tension, against a lattice that in an alloy is interpolated linearly between calculated ones.", "barriers_from_the_first_layer_into_the_second_eV": {"r²SCAN": {"electrons": -2.658, "holes": -0.302}, "HSE06": {"electrons": -3.008, "holes": -0.21}, "dielectric-dependent hybrid": {"electrons": -3.125, "holes": -0.606}, "that hybrid with spin–orbit coupling": {"electrons": -3.132, "holes": -0.702}}, "calculated_alignment": "straddling (type I)", "layers": [{"material": "LaGa₀.₅Sc₀.₅O₃", "is_an_ordered_model_of_an_alloy": true, "strains_along_the_cell_vectors_in_the_plane_percent": [0.0, 0.0], "principal_strains_in_the_plane_percent": [0.0, 0.0], "strain_along_the_growth_percent": -0.03, "mean_bonds_A": {"Ga–O": 1.995, "Sc–O": 2.086}, "mean_B_O_B_angles_degrees": {"in the plane": 154.3, "across the plane": 152.8}, "electronic_permittivity_r2scan": 4.63, "share_of_exact_exchange": 0.216, "orbitals_of_the_edges_r2scan": {"valence": {"O 2p": 0.958, "Ga 3d": 0.007, "La 5p": 0.022, "La 5d": 0.01}, "conduction": {"O 2s": 0.02, "O 2p": 0.039, "Ga 4p": 0.016, "Sc 3d": 0.341, "La 5d": 0.233, "La 4f": 0.35}}, "gap_eV": {"r²SCAN": 4.836, "HSE06": 6.148, "dielectric-dependent hybrid": 6.558, "that hybrid with spin–orbit coupling": 6.556}, "structure_before_relaxing_A": {"symbols": ["O", "O", "O", "O", "O", "O", "O", "O", "O", "O", "O", "O", "Ga", "Sc", "Sc", "Ga", "La", "La", "La", "La"], "cell": [[5.621, 0.0, 0.0], [0.0, 5.621, 0.0], [0.0, 0.0, 7.949]], "positions": [[1.264725, 1.545775, -0.198732], [4.075225, 1.264725, 0.198732], [1.545775, 4.356275, -0.198732], [4.356275, 4.075225, 0.198732], [0.28104, 0.0, 1.98725], [2.52946, 2.8105, 1.98725], [1.264725, 1.545775, 4.173232], [4.075225, 1.264725, 3.775768], [1.545775, 4.356275, 4.173232], [4.356275, 4.075225, 3.775768], [-0.28104, 0.0, 5.96175], [3.09154, 2.8105, 5.96175], [0.0, 0.0, 0.0], [2.8105, 2.8105, 0.0], [0.0, 0.0, 3.9745], [2.8105, 2.8105, 3.9745], [2.8105, 0.0, 1.98725], [0.0, 2.8105, 1.98725], [2.8105, 0.0, 5.96175], [0.0, 2.8105, 5.96175]]}, "structure_after_relaxing_A": {"symbols": ["O", "O", "O", "O", "O", "O", "O", "O", "O", "O", "O", "O", "Ga", "Sc", "Sc", "Ga", "La", "La", "La", "La"], "cell": [[5.621, 0.0, 0.0], [0.0, 5.621, 0.0], [0.035648, 0.0, 7.946699]], "positions": [[1.202662, 1.580985, 7.593971], [4.056302, 1.173542, 0.353516], [1.600346, 4.447458, 7.593183], [4.453986, 4.040015, 0.352728], [0.476723, 0.104414, 1.939985], [2.351601, 2.914914, 2.033364], [1.263625, 1.636958, 4.326866], [3.995338, 1.229515, 3.620622], [1.66131, 4.391485, 4.326077], [4.393022, 3.984042, 3.619833], [5.179925, -0.104414, 6.006714], [3.305046, 2.706086, 5.913335], [-0.0, -0.0, -0.0], [2.8105, 2.8105, 0.0], [0.017824, -0.0, 3.973349], [2.828324, 2.8105, 3.973349], [2.864256, -0.184301, 1.995158], [-0.035933, 2.626199, 1.978191], [2.792391, 0.184301, 5.951541], [0.07158, 2.994801, 5.968507]]}}, {"material": "AgTa₀.₅Nb₀.₅O₃", "is_an_ordered_model_of_an_alloy": true, "strains_along_the_cell_vectors_in_the_plane_percent": [1.21, 1.21], "principal_strains_in_the_plane_percent": [1.21, 1.21], "strain_along_the_growth_percent": -0.72, "mean_bonds_A": {"Ta–O": 1.997, "Nb–O": 2.001}, "mean_B_O_B_angles_degrees": {"in the plane": 164.0, "across the plane": 158.9}, "electronic_permittivity_r2scan": 6.47, "share_of_exact_exchange": 0.155, "orbitals_of_the_edges_r2scan": {"valence": {"O 2p": 0.449, "Ag 4d": 0.547}, "conduction": {"Ta 5d": 0.407, "Nb 4d": 0.585}}, "gap_eV": {"r²SCAN": 1.876, "HSE06": 2.93, "dielectric-dependent hybrid": 2.827, "that hybrid with spin–orbit coupling": 2.722}, "structure_before_relaxing_A": {"symbols": ["O", "O", "O", "O", "O", "O", "O", "O", "O", "O", "O", "O", "Ta", "Nb", "Nb", "Ta", "Ag", "Ag", "Ag", "Ag"], "cell": [[5.621, 0.0, 0.0], [0.0, 5.621, 0.0], [0.0, 0.0, 7.798688]], "positions": [[1.264725, 1.545775, -0.194956], [4.075225, 1.264725, 0.194956], [1.545775, 4.356275, -0.194956], [4.356275, 4.075225, 0.194956], [0.281066, 0.0, 1.949672], [2.529434, 2.8105, 1.949672], [1.545775, 1.264725, 4.0943], [4.356275, 1.545775, 3.704388], [1.264725, 4.075225, 4.0943], [4.075225, 4.356275, 3.704388], [-0.281066, 0.0, 5.849016], [3.091566, 2.8105, 5.849016], [0.0, 0.0, 0.0], [2.8105, 2.8105, 0.0], [0.0, 0.0, 3.899344], [2.8105, 2.8105, 3.899344], [2.8105, 0.0, 1.949672], [0.0, 2.8105, 1.949672], [2.8105, 0.0, 5.849016], [0.0, 2.8105, 5.849016]]}, "structure_after_relaxing_A": {"symbols": ["O", "O", "O", "O", "O", "O", "O", "O", "O", "O", "O", "O", "Ta", "Nb", "Nb", "Ta", "Ag", "Ag", "Ag", "Ag"], "cell": [[5.621, 0.0, 0.0], [0.0, 5.621, 0.0], [0.001634, 0.093208, 7.798536]], "positions": [[1.315352, 1.584705, 7.54822], [4.128346, 1.316016, 0.250027], [1.494288, 4.398191, 7.548509], [4.307282, 4.129503, 0.250317], [0.362857, 0.023294, 1.949731], [2.44846, 2.833809, 1.949537], [1.497598, 1.365607, 4.149585], [4.303971, 1.541088, 3.649241], [1.318663, 4.17312, 4.149295], [4.125035, 4.348601, 3.648952], [5.259776, 0.069913, 5.848806], [3.174174, 2.880398, 5.848999], [0.0, -0.0, 0.0], [2.8105, 2.8105, 0.0], [0.000817, 0.046604, 3.899268], [2.811317, 2.857104, 3.899268], [2.822446, 0.022827, 1.948648], [-0.011129, 2.834277, 1.95062], [2.800187, 0.070381, 5.849888], [0.012763, 2.879931, 5.847916]]}}], "superlattice": {"thicknesses_A": {"AgTa₀.₅Nb₀.₅O₃": 21.4, "LaGa₀.₅Sc₀.₅O₃": 25.8}, "atoms_held": [1, 3, 6, 8, 11, 14, 17, 20, 23, 26, 29, 31, 34, 36, 39, 42, 45, 48, 51, 53, 56, 59, 63, 66, 70, 73, 76, 79, 82, 85, 89, 92, 95, 98, 102, 105, 108, 111, 115, 118], "structure_before_relaxing_A": {"symbols": ["O", "O", "O", "O", "O", "O", "O", "O", "O", "O", "O", "O", "O", "O", "O", "O", "O", "O", "O", "O", "O", "O", "O", "O", "O", "O", "O", "O", "O", "O", "O", "O", "O", "Ta", "Ta", "Ta", "Nb", "Nb", "Nb", "Nb", "Nb", "Ta", "Ta", "Ta", "Ag", "Ag", "Ag", "Ag", "Ag", "Ag", "Ag", "Ag", "Ag", "Ag", "Ag", "O", "O", "O", "O", "O", "O", "O", "O", "O", "O", "O", "O", "O", "O", "O", "O", "O", "O", "O", "O", "O", "O", "O", "O", "O", "O", "O", "O", "O", "O", "O", "O", "O", "O", "O", "O", "O", "O", "O", "Ga", "Ga", "Ga", "Sc", "Sc", "Sc", "Sc", "Sc", "Sc", "Sc", "Ga", "Ga", "Ga", "La", "La", "La", "La", "La", "La", "La", "La", "La", "La", "La", "La", "La"], "cell": [[5.621, 0.0, 0.0], [0.0, 5.621, 0.0], [0.12035, 0.256322, 47.272746]], "positions": [[1.434068, 1.747819, 47.02243], [1.315352, 1.584705, 7.54822], [1.316986, 1.677913, 15.346756], [4.12998, 1.409224, 8.048563], [4.131614, 1.502432, 15.847099], [1.613004, 4.561305, 47.022719], [1.494288, 4.398191, 7.548509], [1.495922, 4.491399, 15.347045], [4.308916, 4.222711, 8.048853], [4.31055, 4.315919, 15.847389], [0.362857, 0.023294, 1.949731], [0.364491, 0.116502, 9.748267], [0.366125, 0.20971, 17.546803], [2.44846, 2.833809, 1.949537], [2.450094, 2.927017, 9.748073], [2.451728, 3.020225, 17.546609], [1.497598, 1.365607, 4.149585], [1.499232, 1.458815, 11.948121], [1.500866, 1.552023, 19.746657], [4.303971, 1.541088, 3.649241], [4.305605, 1.634296, 11.447777], [4.307239, 1.727504, 19.246313], [1.318663, 4.17312, 4.149295], [1.320297, 4.266328, 11.947831], [1.321931, 4.359536, 19.746367], [4.125035, 4.348601, 3.648952], [4.126669, 4.441809, 11.447488], [4.128303, 4.535017, 19.246024], [5.259776, 0.069913, 5.848806], [5.26141, 0.163121, 13.647342], [3.174174, 2.880398, 5.848999], [3.175808, 2.973606, 13.647535], [3.177442, 3.066814, 21.446071], [0.0, 0.0, -0.0], [5.622634, 0.093208, 7.798536], [5.624268, 0.186416, 15.597072], [2.812134, 2.903708, 7.798536], [2.813768, 2.996916, 15.597072], [5.621817, 0.046604, 3.899268], [5.623451, 0.139812, 11.697804], [5.625085, 0.23302, 19.49634], [2.811317, 2.857104, 3.899268], [2.812951, 2.950312, 11.697804], [2.814585, 3.04352, 19.49634], [2.822446, 0.022827, 1.948648], [2.82408, 0.116035, 9.747184], [2.825714, 0.209243, 17.54572], [5.609871, 2.834277, 1.95062], [5.611505, 2.927485, 9.749156], [5.613139, 3.020693, 17.547692], [2.800187, 0.070381, 5.849888], [2.801821, 0.163589, 13.648424], [5.633763, 2.879931, 5.847916], [5.635397, 2.973139, 13.646452], [5.637031, 3.066347, 21.444988], [1.18042, 1.837307, 23.079921], [1.216068, 1.837307, 31.02662], [1.251716, 1.837307, 38.973319], [4.069708, 1.429864, 23.786165], [4.105356, 1.429864, 31.732864], [4.141004, 1.429864, 39.679563], [4.056302, 1.173542, 0.353516], [1.578104, 4.70378, 23.079133], [1.613752, 4.70378, 31.025832], [1.6494, 4.70378, 38.972531], [4.467392, 4.296337, 23.785377], [4.50304, 4.296337, 31.732076], [4.538688, 4.296337, 39.678775], [4.453986, 4.040015, 0.352728], [0.490129, 0.360736, 25.372634], [0.525777, 0.360736, 33.319333], [0.561425, 0.360736, 41.266032], [2.365007, 3.171236, 25.466013], [2.400655, 3.171236, 33.412712], [2.436303, 3.171236, 41.359411], [1.277031, 1.89328, 27.759515], [1.312679, 1.89328, 35.706214], [1.348327, 1.89328, 43.652913], [4.008744, 1.485837, 27.053271], [4.044392, 1.485837, 34.99997], [4.08004, 1.485837, 42.946669], [1.674716, 4.647807, 27.758726], [1.710364, 4.647807, 35.705425], [1.746012, 4.647807, 43.652124], [4.406428, 4.240364, 27.052482], [4.442076, 4.240364, 34.999181], [4.477724, 4.240364, 42.94588], [5.157683, 0.151908, 21.492664], [5.193331, 5.772908, 29.439363], [5.228979, 5.772908, 37.386062], [5.264627, 5.772908, 45.332761], [3.318452, 2.962408, 29.345984], [3.3541, 2.962408, 37.292683], [3.389748, 2.962408, 45.239382], [5.634406, 0.256322, 23.432649], [5.670054, 0.256322, 31.379348], [5.705702, 0.256322, 39.326047], [2.823906, 3.066822, 23.432649], [2.859554, 3.066822, 31.379348], [2.895202, 3.066822, 39.326047], [2.8105, 2.8105, 0.0], [5.65223, 0.256322, 27.405998], [5.687878, 0.256322, 35.352697], [5.723526, 0.256322, 43.299396], [2.84173, 3.066822, 27.405998], [2.877378, 3.066822, 35.352697], [2.913026, 3.066822, 43.299396], [2.877662, 5.693021, 25.427807], [2.91331, 5.693021, 33.374506], [2.948958, 5.693021, 41.321205], [5.598473, 2.882521, 25.41084], [5.634121, 2.882521, 33.357539], [5.669769, 2.882521, 41.304238], [2.770149, 0.440623, 21.437491], [2.805797, 0.440623, 29.38419], [2.841445, 0.440623, 37.330889], [2.877093, 0.440623, 45.277588], [0.084986, 3.251123, 29.401156], [0.120634, 3.251123, 37.347855], [0.156282, 3.251123, 45.294554]]}, "structure_after_relaxing_A": {"symbols": ["O", "O", "O", "O", "O", "O", "O", "O", "O", "O", "O", "O", "O", "O", "O", "O", "O", "O", "O", "O", "O", "O", "O", "O", "O", "O", "O", "O", "O", "O", "O", "O", "O", "Ta", "Ta", "Ta", "Nb", "Nb", "Nb", "Nb", "Nb", "Ta", "Ta", "Ta", "Ag", "Ag", "Ag", "Ag", "Ag", "Ag", "Ag", "Ag", "Ag", "Ag", "Ag", "O", "O", "O", "O", "O", "O", "O", "O", "O", "O", "O", "O", "O", "O", "O", "O", "O", "O", "O", "O", "O", "O", "O", "O", "O", "O", "O", "O", "O", "O", "O", "O", "O", "O", "O", "O", "O", "O", "O", "Ga", "Ga", "Ga", "Sc", "Sc", "Sc", "Sc", "Sc", "Sc", "Sc", "Ga", "Ga", "Ga", "La", "La", "La", "La", "La", "La", "La", "La", "La", "La", "La", "La", "La"], "cell": [[5.621, 0.0, 0.0], [0.0, 5.621, 0.0], [0.12035, 0.256322, 47.272746]], "positions": [[1.319227, 1.715848, 46.799576], [1.315352, 1.584705, 7.54822], [1.299164, 1.688468, 15.307216], [4.12998, 1.409224, 8.048563], [4.119159, 1.492678, 15.836779], [1.623827, 4.624806, 46.777438], [1.494288, 4.398191, 7.548509], [1.512693, 4.504619, 15.353666], [4.308916, 4.222711, 8.048853], [4.319593, 4.302033, 15.868836], [0.417101, 0.045744, 1.958043], [0.364491, 0.116502, 9.748267], [0.360997, 0.292214, 17.53488], [2.374428, 2.86926, 2.02615], [2.450094, 2.927017, 9.748073], [2.420373, 2.97626, 17.533349], [1.502949, 1.340739, 4.201311], [1.499232, 1.458815, 11.948121], [1.31008, 1.702256, 19.822783], [4.321001, 1.578318, 3.646514], [4.305605, 1.634296, 11.447777], [4.01868, 1.388124, 19.313834], [1.285258, 4.187548, 4.2175], [1.320297, 4.266328, 11.947831], [1.635524, 4.60847, 19.750838], [4.113484, 4.377449, 3.642027], [4.126669, 4.441809, 11.447488], [4.388729, 4.249602, 19.161906], [5.225886, 0.084536, 5.858106], [5.26141, 0.163121, 13.647342], [3.19046, 2.896824, 5.869909], [3.175808, 2.973606, 13.647535], [3.207628, 2.985736, 21.358453], [-0.015312, -0.020135, 0.084067], [5.622634, 0.093208, 7.798536], [5.629332, 0.040264, 15.598571], [2.812134, 2.903708, 7.798536], [2.795567, 2.836827, 15.577922], [5.45811, 0.070528, 3.925312], [5.623451, 0.139812, 11.697804], [5.61473, 0.3319, 19.512028], [2.631819, 2.857535, 3.920642], [2.812951, 2.950312, 11.697804], [2.857391, 3.153065, 19.458758], [2.798823, 0.010276, 1.946001], [2.82408, 0.116035, 9.747184], [2.809999, 0.135522, 17.48612], [5.573773, 2.822364, 1.956371], [5.611505, 2.927485, 9.749156], [5.629393, 2.949578, 17.530063], [2.757873, 0.064322, 5.864863], [2.801821, 0.163589, 13.648424], [5.585757, 2.893378, 5.884136], [5.635397, 2.973139, 13.646452], [5.628524, 3.151388, 21.701985], [1.240545, 1.765353, 23.111989], [1.216068, 1.837307, 31.02662], [1.249515, 1.835025, 38.972102], [4.070737, 1.407593, 23.7033], [4.105356, 1.429864, 31.732864], [4.138471, 1.421362, 39.668841], [4.007584, 1.063678, 0.14193], [1.648197, 4.759413, 23.23442], [1.613752, 4.70378, 31.025832], [1.65218, 4.699939, 38.970128], [4.41836, 4.364246, 23.838692], [4.50304, 4.296337, 31.732076], [4.539054, 4.287707, 39.668535], [4.532163, 3.944496, 0.134248], [0.466251, 0.389228, 25.400928], [0.525777, 0.360736, 33.319333], [0.556042, 0.345063, 41.23672], [2.381489, 3.129764, 25.469851], [2.400655, 3.171236, 33.412712], [2.442808, 3.156479, 41.3411], [1.287906, 1.891198, 27.776325], [1.312679, 1.89328, 35.706214], [1.351956, 1.85831, 43.597237], [4.018154, 1.490719, 27.073648], [4.044392, 1.485837, 34.99997], [4.085478, 1.46876, 42.932392], [1.688263, 4.650771, 27.745802], [1.710364, 4.647807, 35.705425], [1.733617, 4.621086, 43.598536], [4.421191, 4.231819, 27.052724], [4.442076, 4.240364, 34.999181], [4.477181, 4.220595, 42.937969], [5.263299, 0.064381, 21.38838], [5.194914, 5.769227, 29.446367], [5.228979, 5.772908, 37.386062], [5.289768, 5.770006, 45.292244], [3.321521, 2.968858, 29.35333], [3.3541, 2.962408, 37.292683], [3.360771, 2.939844, 45.215933], [5.661269, 0.228313, 23.474161], [5.670054, 0.256322, 31.379348], [5.703255, 0.250015, 39.308951], [2.811874, 3.072135, 23.442241], [2.859554, 3.066822, 31.379348], [2.896684, 3.060845, 39.31387], [2.801994, 2.817721, 0.04813], [5.652488, 0.262226, 27.414741], [5.687878, 0.256322, 35.352697], [5.730871, 0.231069, 43.248845], [2.851987, 3.063186, 27.411223], [2.877378, 3.066822, 35.352697], [2.906401, 3.050435, 43.27841], [2.873258, 5.696664, 25.448992], [2.91331, 5.693021, 33.374506], [2.944961, 5.681972, 41.297012], [5.603257, 2.891227, 25.378673], [5.634121, 2.882521, 33.357539], [5.675666, 2.86961, 41.280123], [2.785161, 0.417382, 21.62709], [2.806784, 0.441579, 29.385678], [2.841445, 0.440623, 37.330889], [2.887702, 0.429181, 45.215505], [0.085804, 3.250232, 29.392538], [0.120634, 3.251123, 37.347855], [0.12403, 3.205246, 45.226377]]}}, "run_times": ["r²SCAN relaxation of a strained layer in the DFT code, 4 runs (20 atoms): 51 to 150 s each on 16 vCPUs (AMD EPYC, Intel Xeon).", "r²SCAN bands and permittivity of a strained layer in the DFT code, 2 runs (20 atoms): 131 to 252 s each on 16 vCPUs (Intel Xeon).", "r²SCAN, HSE06, dielectric-dependent hybrid and spin–orbit levels of a strained layer in the DFT code, 2 runs (20 atoms): 159 to 370 s each on 16 vCPUs (AMD EPYC, Intel Xeon).", "r²SCAN relaxation of the superlattice (120 atoms): 523 s on 16 vCPUs (Intel Xeon)."]}